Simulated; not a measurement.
{"formula": "Sc5CS4", "space_group": "I4/m", "property": "relaxed structure and formation energy", "method": {"name": "r²SCAN", "program": "dft", "known_error": "On compounds other than oxides and halides in our tests, it missed measured formation enthalpies by 0.06 eV per atom and volumes by 1.6% on average. Its competing phases and elements may have used any of our builds. Put on one zero, their energies agreed within 0.13 meV per atom in nine of ten, but about one magnetic run in fifty ended in another state."}, "notes": ["A learned potential took the relaxation's first steps, and DFT finished it. No distortion of lower symmetry was looked for, except any that an order of spins or orbitals brings, so the crystal may be unstable against one.", "The hull is built from a list of measured and predicted phases of these elements, in the same method. Most of those were relaxed by a learned potential and then loosely by DFT, which in a few left the potential's cell as it was.", "In our tests the cohesive energies of 22 transition metals missed by 0.4 eV per atom on average, and a compound carries its elements' errors in proportion.", "The states at the Fermi level are averaged over about 0.1 eV.", "A label such as Sc1 counts that element's sites, in the structure's order.", "The formation energy is relative to hcp Sc (ferromagnetic in r²SCAN, unlike the real metal; the moments lower that metal by about 40 meV per Sc atom), graphite and orthorhombic S₈.", "Our list of phases has no other structure of this formula, so none was compared."], "values": {"formation_energy_eV_per_atom": -1.9, "energy_above_hull_meV_per_atom": 23, "cohesive_energy_eV_per_atom": 5.86, "band_gap_eV": 0.0, "states_at_fermi_level_per_eV_per_atom": 0.44, "unenhanced_sommerfeld_coefficient_mJ_per_K2_per_mol_of_atoms": 1.03, "density_g_per_cm3": 3.6, "volume_Å3_per_atom": 16.83, "magnetic_order": "none", "dimensions_of_bonding": 3, "is_polar": false, "nearest_neighbours_Å": {"Sc–C": 2.27, "Sc–S": 2.57}, "neighbours": {"Sc1": "2 C at 2.56 Å, 4 S at 2.57 Å and 8 Sc at 3.42 Å [ScC₂S₄ octahedron]", "Sc2": "1 C at 2.27 Å, 5 S at 2.58 to 2.81 Å and 6 Sc (2 at 3.22, 2 at 3.42 and 2 at 3.65 Å) [ScCS₅ octahedron, angles 82 to 97°]", "C": "6 Sc (4 at 2.27 and 2 at 2.56 Å)", "S": "6 Sc at 2.57 to 2.81 Å"}, "lowest_mixture_of_other_formulas": [{"formula": "Sc6CS5", "space_group": "C2/m", "share_of_atoms": 0.8, "formation_energy_eV_per_atom": -1.96, "structure_is_from": "Alexandria"}, {"formula": "Sc3CS2", "space_group": "C2/m", "share_of_atoms": 0.2, "formation_energy_eV_per_atom": -1.777, "structure_is_by_analogy": true}], "energy_above_that_mixture_meV_per_atom": 23}, "structure": {"cell": {"a": 8.11, "c": 5.118}, "sites": [["Sc", "2a", 0, 0, 0], ["Sc", "8h", 0.2343, 0.41, 0], ["C", "2b", 0, 0, 0.5], ["S", "8h", 0.0947, 0.697, 0]], "relaxed_in": "r²SCAN", "before_relaxation": {"source": "a calculated one from the Open Quantum Materials Database", "space_group": "I4/m", "cell": {"a": 8.13, "c": 5.12}, "sites": [["Sc", "2a", 0, 0, 0], ["Sc", "8h", 0.2349, 0.4098, 0], ["C", "2b", 0, 0, 0.5], ["S", "8h", 0.0945, 0.6965, 0]]}}, "notes_on_the_results": {"notes": ["Through its 2 C and 4 S, Sc1 shares edges with 12 Sc, and corners with 6 Sc (Sc–C/S–Sc 171 to 180°). Through its 1 C and 5 S, Sc2 shares edges with 12 Sc, and corners with 6 Sc (Sc–C/S–Sc 166 to 180°).", "The relaxed crystal is itself among the listed phases, one from OQMD.", "No lower state came from starting with parallel or opposed spins."]}, "run_times": {"relaxation_and_ground_state": ["The learned potential PET-MAD, first guess at the structure, which DFT may not use (10 atoms): 14 s on 4 vCPUs (AMD EPYC).", "r²SCAN single point, 8 runs (10 atoms): from 7 s (180 k-points, light settings) to 23 s (648 k-points) on 4 vCPUs (AMD EPYC), summing to 1.7 min.", "r²SCAN single point, 6 runs (spin-polarised, light settings): from 9 s (20 atoms, 90 k-points) to 16 s (20 atoms, 128 k-points) on 16 vCPUs (AMD EPYC), summing to 69 s.", "r²SCAN relaxation (10 atoms, 256 k-points, 5 steps): 9 s on 16 vCPUs (AMD EPYC).", "r²SCAN single point with band energies (10 atoms, 256 k-points, bands at 191 k-points): 11 s on 16 vCPUs (AMD EPYC).", "Together these used 31 vCPU-minutes."]}}